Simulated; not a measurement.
{"series": "Exchange of H in MH3 with H2O, in the gas", "what_changes": "the central atom, M", "about": "These values are gathered from the members' own records, and the series may have further members that aren't given here. A pair of members is compared in the methods that have both. The methods disagree on it if two put it in opposite orders, each by more than any stated margin, and it's otherwise too close to tell if one is within that margin. Signs are counted likewise. A percentage is null where the mean size is within the margin. Agreement between methods doesn't show that they're right.", "quantities": [{"quantity": "the reaction's enthalpy at 298 K, in kJ/mol", "methods_and_checks": ["Single points, in Gaussian bases, on PBE0-D3(BJ) structures, with shared vibrational and spin–orbit terms. CCSD(T) is in a triple-zeta basis, with MP2's correction to quadruple zeta. A member may never have been made. The check that follows covers only the members that are marked as within it. On 30 measured exchange enthalpies (nearly all the mean, per ligand, of replacing all of a centre's halides, methyls or hydrides with HF or water), ωB97M-V is off by a mean of 5 kJ/mol (11%), and passes the marks that were set beforehand."], "members": [{"member": "ScH3", "ωB97M-V": -188.7, "PBE0-D3(BJ)": -185.7, "r²SCAN-D4": -198.4, "ωB97M(2)": -197.9, "CCSD(T)": -198.7}, {"member": "YH3", "ωB97M-V": -188.2, "PBE0-D3(BJ)": -182.3, "r²SCAN-D4": -194.0, "ωB97M(2)": -192.4, "CCSD(T)": -190.1}, {"member": "LaH3", "ωB97M-V": -185.8, "PBE0-D3(BJ)": -178.3, "r²SCAN-D4": -190.7, "ωB97M(2)": -188.9, "CCSD(T)": -184.2}, {"member": "BH3", "note": "It's within the check.", "ωB97M-V": -134.0, "PBE0-D3(BJ)": -132.8, "r²SCAN-D4": -140.7, "ωB97M(2)": -134.1, "CCSD(T)": -132.6}, {"member": "AlH3", "ωB97M-V": -128.1, "PBE0-D3(BJ)": -121.1, "r²SCAN-D4": -135.5, "ωB97M(2)": -127.7, "CCSD(T)": -130.4}, {"member": "GaH3", "ωB97M-V": -51.5, "PBE0-D3(BJ)": -48.5, "r²SCAN-D4": -61.1, "ωB97M(2)": -56.5, "CCSD(T)": -57.0}, {"member": "InH3", "ωB97M-V": -24.5, "PBE0-D3(BJ)": -20.8, "r²SCAN-D4": -35.4, "ωB97M(2)": -29.9, "CCSD(T)": -29.3}, {"member": "PH3", "ωB97M-V": 30.5, "PBE0-D3(BJ)": 37.0, "r²SCAN-D4": 30.0, "ωB97M(2)": 32.1, "CCSD(T)": 33.3}, {"member": "AsH3", "ωB97M-V": 46.6, "PBE0-D3(BJ)": 52.1, "r²SCAN-D4": 44.7, "ωB97M(2)": 46.2, "CCSD(T)": 51.1}, {"member": "SbH3", "ωB97M-V": 18.3, "PBE0-D3(BJ)": 24.5, "r²SCAN-D4": 13.0, "ωB97M(2)": 17.1, "CCSD(T)": 20.4}, {"member": "BiH3", "ωB97M-V": 25.9, "PBE0-D3(BJ)": 30.9, "r²SCAN-D4": 17.2, "ωB97M(2)": 23.1, "CCSD(T)": 26.7}], "agreement": {"margin": 4.0, "all methods": {"on_each_member's_sign": {"agree": 11, "disagree": 0}, "on_each_pair's_order": {"agree": 51, "disagree": 0, "too_close_to_tell": 4}}, "PBE0-D3(BJ) against ωB97M-V": {"on_each_member's_sign": {"agree": 11, "disagree": 0}, "on_each_pair's_order": {"agree": 52, "disagree": 0, "too_close_to_tell": 3}, "mean_difference": 4.95, "mean_absolute_difference_as_percent_of_the_mean_size": 5.3, "mean_absolute_difference_in_changes_between_members_as_percent_of_their_mean_size": 2.1}, "r²SCAN-D4 against ωB97M-V": {"on_each_member's_sign": {"agree": 11, "disagree": 0}, "on_each_pair's_order": {"agree": 52, "disagree": 0, "too_close_to_tell": 3}, "mean_difference": -6.49, "mean_absolute_difference_as_percent_of_the_mean_size": 7.0, "mean_absolute_difference_in_changes_between_members_as_percent_of_their_mean_size": 3.4}, "ωB97M(2) against ωB97M-V": {"on_each_member's_sign": {"agree": 11, "disagree": 0}, "on_each_pair's_order": {"agree": 52, "disagree": 0, "too_close_to_tell": 3}, "mean_difference": -2.67, "mean_absolute_difference_as_percent_of_the_mean_size": 3.3, "mean_absolute_difference_in_changes_between_members_as_percent_of_their_mean_size": 3.3}, "CCSD(T) against ωB97M-V": {"on_each_member's_sign": {"agree": 11, "disagree": 0}, "on_each_pair's_order": {"agree": 51, "disagree": 0, "too_close_to_tell": 4}, "mean_difference": -1.03, "mean_absolute_difference_as_percent_of_the_mean_size": 3.7, "mean_absolute_difference_in_changes_between_members_as_percent_of_their_mean_size": 4.4}}}, {"quantity": "the saddle point's enthalpy over the separate reactants at 298 K, in kJ/mol", "methods_and_checks": ["Single points, in Gaussian bases, on PBE0-D3(BJ) structures, with shared vibrational and spin–orbit terms. CCSD(T) is in a triple-zeta basis, with MP2's correction to quadruple zeta. A member may never have been made. The check that follows covers only the members that are marked as within it. A check on 9 measured activation energies (of β-hydride elimination from alkyls of B, Al and Ga, and of the decay of SiH4, Si2H6 and GeH4) missed its marks, as only 5 gave a saddle in PBE0. With ωB97M-V added for such saddles, 9 of the same cases give one, and ωB97M-V is off by a mean of 10 kJ/mol (6.3%), and most on Si2H6, whose saddle lies under its products. Its changes between like molecules are 83% off, and too few are clear for a verdict. Any complex of the two reactants isn't calculated here. Where a Lewis acid meets a base such as NH3 or H2O, the barrier from their complex can be higher by 100 kJ/mol or more."], "members": [{"member": "ScH3", "note": "The saddle lies below the separate reactants, which first bind to each other.", "ωB97M-V": -102.1, "PBE0-D3(BJ)": -113.2, "r²SCAN-D4": -124.0, "ωB97M(2)": -107.0, "CCSD(T)": -109.9}, {"member": "YH3", "note": "The saddle lies below the separate reactants, which first bind to each other.", "ωB97M-V": -108.7, "PBE0-D3(BJ)": -116.2, "r²SCAN-D4": -124.9, "ωB97M(2)": -110.4, "CCSD(T)": -108.7}, {"member": "LaH3", "note": "The saddle lies below the separate reactants, which first bind to each other.", "ωB97M-V": -95.2, "PBE0-D3(BJ)": -99.1, "r²SCAN-D4": -105.9, "ωB97M(2)": -96.4, "CCSD(T)": -91.9}, {"member": "BH3", "ωB97M-V": 35.1, "PBE0-D3(BJ)": 16.4, "r²SCAN-D4": 12.8, "ωB97M(2)": 38.7, "CCSD(T)": 43.8}, {"member": "AlH3", "note": "The saddle lies below the separate reactants, which first bind to each other.", "ωB97M-V": -22.5, "PBE0-D3(BJ)": -32.6, "r²SCAN-D4": -45.4, "ωB97M(2)": -19.0, "CCSD(T)": -19.3}, {"member": "GaH3", "ωB97M-V": 47.1, "PBE0-D3(BJ)": 36.2, "r²SCAN-D4": 23.2, "ωB97M(2)": 46.0, "CCSD(T)": 47.1}, {"member": "InH3", "ωB97M-V": 50.3, "PBE0-D3(BJ)": 42.2, "r²SCAN-D4": 27.1, "ωB97M(2)": 48.8, "CCSD(T)": 51.7}, {"member": "PH3", "ωB97M-V": 271.4, "PBE0-D3(BJ)": 260.3, "r²SCAN-D4": 255.5, "ωB97M(2)": 280.0, "CCSD(T)": 284.8}, {"member": "AsH3", "ωB97M-V": 244.7, "PBE0-D3(BJ)": 232.7, "r²SCAN-D4": 227.1, "ωB97M(2)": 252.2, "CCSD(T)": 259.1}, {"member": "SbH3", "ωB97M-V": 170.9, "PBE0-D3(BJ)": 160.1, "r²SCAN-D4": 150.5, "ωB97M(2)": 175.9, "CCSD(T)": 181.0}, {"member": "BiH3", "ωB97M-V": 156.5, "PBE0-D3(BJ)": 146.0, "r²SCAN-D4": 134.2, "ωB97M(2)": 159.7, "CCSD(T)": 165.6}], "agreement": {"margin": 4.0, "all methods": {"on_each_member's_sign": {"agree": 11, "disagree": 0}, "on_each_pair's_order": {"agree": 52, "disagree": 0, "too_close_to_tell": 3}}, "PBE0-D3(BJ) against ωB97M-V": {"on_each_member's_sign": {"agree": 11, "disagree": 0}, "on_each_pair's_order": {"agree": 53, "disagree": 0, "too_close_to_tell": 2}, "mean_difference": -10.4, "mean_absolute_difference_as_percent_of_the_mean_size": 8.8, "mean_absolute_difference_in_changes_between_members_as_percent_of_their_mean_size": 2.3}, "r²SCAN-D4 against ωB97M-V": {"on_each_member's_sign": {"agree": 11, "disagree": 0}, "on_each_pair's_order": {"agree": 53, "disagree": 0, "too_close_to_tell": 2}, "mean_difference": -19.8, "mean_absolute_difference_as_percent_of_the_mean_size": 16.7, "mean_absolute_difference_in_changes_between_members_as_percent_of_their_mean_size": 2.8}, "ωB97M(2) against ωB97M-V": {"on_each_member's_sign": {"agree": 11, "disagree": 0}, "on_each_pair's_order": {"agree": 53, "disagree": 0, "too_close_to_tell": 2}, "mean_difference": 1.91, "mean_absolute_difference_as_percent_of_the_mean_size": 3.2, "mean_absolute_difference_in_changes_between_members_as_percent_of_their_mean_size": 3.1}, "CCSD(T) against ωB97M-V": {"on_each_member's_sign": {"agree": 11, "disagree": 0}, "on_each_pair's_order": {"agree": 52, "disagree": 0, "too_close_to_tell": 3}, "mean_difference": 5.07, "mean_absolute_difference_as_percent_of_the_mean_size": 5.5, "mean_absolute_difference_in_changes_between_members_as_percent_of_their_mean_size": 4.8}}}]}